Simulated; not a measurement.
{"formula": "Mg2NiIn2", "space_group": "Ibam", "property": "Bader charges", "method": {"name": "r²SCAN, with Bader's analysis of the density", "program": "our DFT code", "known_error": "In our tests on over 100 crystals, our DFT code's and VASP's mean charges of an element differed by 0.01 e in the median, and by about 0.3 e at most, in perchlorates, where our DFT code's match a calculation with all the electrons."}, "notes": ["A Bader charge is not an oxidation state: in a salt it's usually smaller, and in an alloy it also counts how the atoms share the space.", "Our own script averages the atoms' charges, and gives any maximum of the density on a bond between two like atoms of a non-metal or metalloid to those atoms.", "Electrons between the atoms, as in an electride, count as an atom's unless the density has a maximum there."], "values": {"mean_charges_e": {"Mg": 1.45, "Ni": -1.31, "In": -0.79}, "mean_basin_volumes_Å3": {"Mg": 8.3, "Ni": 20.8, "In": 32.1}}, "structure": {"cell": {"a": 6.282, "b": 12.008, "c": 5.379}, "sites": [["Mg", "8j", 0.1634, 0.1697, 0], ["Ni", "4a", 0, 0, 0.25], ["In", "8j", 0.1777, 0.4156, 0]], "relaxed_in": "r²SCAN", "starting_structure": "a calculated one from the Alexandria database"}, "ground_state": {"method": "r²SCAN", "program": "our DFT code", "energy_above_hull_meV_per_atom": 53, "magnetic_order": "none"}, "run_times": {"this_property": ["Our DFT code, r²SCAN single point with Bader charges (10 atoms, 432 k-points): 58 s on 4 vCPUs (Intel Xeon)."]}}